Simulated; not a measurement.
{"formula": "La3Ir4Zn7", "space_group": "C2/m", "property": "relaxed structure and formation energy", "method": {"name": "r²SCAN", "program": "our DFT code", "known_error": "On alloys and other crystals with few anions or none in our tests, it missed measured formation enthalpies by 0.05 eV per atom and volumes by 1.5% on average. Its competing phases and elements may have used any of our builds. Put on one zero, their energies agreed within 0.13 meV per atom in nine of ten, but about one magnetic run in fifty ended in another state."}, "notes": ["A learned potential took the relaxation's first steps, and DFT finished it. No distortion of lower symmetry was looked for, except any that an order of spins or orbitals brings, so the crystal may be unstable against one.", "The values with spin–orbit coupling rest on a further run, with no atom moved. All the others leave it out. In our tests on six compounds, our DFT code and VASP differed by 0.01 eV per atom on average in the coupling's effect on the formation energy.", "The hull is built from a list of measured and predicted phases of these elements, in the same method. Most of those were relaxed by a learned potential and then loosely by DFT, which in a few left the potential's cell as it was.", "In our tests the cohesive energies of 22 transition metals missed by 0.4 eV per atom on average, and a compound carries its elements' errors in proportion.", "The states at the Fermi level are averaged over about 0.1 eV.", "A label such as La1 counts that element's sites, in the structure's order.", "The formation energy is relative to double hcp La, fcc Ir and hcp Zn.", "Our list of phases has no other structure of this formula, so none was compared."], "values": {"formation_energy_eV_per_atom": -0.521, "energy_above_hull_meV_per_atom": 50, "cohesive_energy_eV_per_atom": 4.13, "band_gap_eV": 0.0, "states_at_fermi_level_per_eV_per_atom": 0.44, "unenhanced_sommerfeld_coefficient_mJ_per_K2_per_mol_of_atoms": 1.03, "density_g_per_cm3": 10.37, "volume_Å3_per_atom": 18.79, "magnetic_order": "none", "formation_energy_with_spin_orbit_eV_per_atom": -0.508, "band_gap_with_spin_orbit_eV": 0.0, "states_at_fermi_level_with_spin_orbit_per_eV_per_atom": 0.43, "dimensions_of_bonding": 3, "is_polar": false, "nearest_neighbours_Å": {"Ir–Zn": 2.46, "Zn–Zn": 2.65, "La–Ir": 2.88}, "neighbours": {"La1": "6 Ir (2 at 3.00 and 4 at 3.35 Å), 10 Zn (2 at 3.23, 4 at 3.38 and 4 at 3.47 Å) and 2 La at 3.80 Å", "La2": "4 Ir (2 at 2.88 and 2 at 3.11 Å), 10 Zn at 3.10 to 3.44 Å and 1 La at 3.80 Å", "Ir1": "7 Zn at 2.46 to 2.99 Å and 3 La (1 at 3.00 and 2 at 3.11 Å)", "Ir2": "5 Zn at 2.51 to 2.70 Å and 4 La (2 at 2.88 and 2 at 3.35 Å)", "Zn1": "2 Ir at 2.46 Å (180° apart), 6 Zn (2 at 2.79 and 4 at 3.15 Å) and 4 La at 3.27 Å", "Zn2": "4 Ir (1 at 2.61, 2 at 2.66 and 1 at 2.99 Å), 3 Zn (2 at 2.72 and 1 at 2.79 Å) and 4 La (1 at 3.23, 1 at 3.25 and 2 at 3.32 Å)", "Zn3": "3 Zn (1 at 2.65 and 2 at 3.13 Å), 4 Ir (1 at 2.70 and 3 at 2.73 Å) and 5 La (2 at 3.10, 1 at 3.15 and 2 at 3.47 Å)", "Zn4": "3 Ir (1 at 2.51 and 2 at 2.55 Å), 5 Zn (1 at 2.65, 2 at 2.72 and 2 at 3.15 Å) and 4 La (1 at 3.25, 2 at 3.38 and 1 at 3.44 Å)"}, "shortest_distances_of_other_pairs_Å": {"Ir–Ir": 3.96}, "lowest_mixture_of_other_formulas": [{"formula": "LaIrZn2", "space_group": "Pnma", "share_of_atoms": 0.571, "formation_energy_eV_per_atom": -0.572, "structure_is_from": "Alexandria"}, {"formula": "LaIr2Zn3", "space_group": "P6/mmm", "share_of_atoms": 0.429, "formation_energy_eV_per_atom": -0.569, "structure_is_from": "Alexandria"}], "energy_above_that_mixture_meV_per_atom": 50}, "structure": {"cell": {"a": 15.299, "b": 4.337, "c": 9.735, "beta": 125.46}, "sites": [["La", "2a", 0, 0, 0], ["La", "4i", 0.3049, 0, 0.2953], ["Ir", "4i", 0.0983, 0, 0.8089], ["Ir", "4i", 0.3204, 0, 0.7088], ["Zn", "2c", 0, 0, 0.5], ["Zn", "4i", 0.1414, 0, 0.4066], ["Zn", "4i", 0.3167, 0, 0.9825], ["Zn", "4i", 0.4906, 0, 0.7254]], "relaxed_in": "r²SCAN", "before_relaxation": {"source": "a calculated one from the Alexandria database", "space_group": "C2/m", "cell": {"a": 15.697, "b": 4.288, "c": 9.842, "beta": 125.39}, "sites": [["La", "2a", 0, 0, 0], ["La", "4i", 0.3033, 0, 0.2905], ["Ir", "4i", 0.1036, 0, 0.812], ["Ir", "4i", 0.3298, 0, 0.7232], ["Zn", "2c", 0, 0, 0.5], ["Zn", "4i", 0.1523, 0, 0.4172], ["Zn", "4i", 0.3209, 0, 0.9855], ["Zn", "4i", 0.4885, 0, 0.7127]]}}, "notes_on_the_results": {"notes": ["No lower state came from starting with parallel or opposed spins."]}, "run_times": {"relaxation_and_ground_state": ["The learned potential PET-MAD, first guess at the structure, which DFT may not use (14 atoms): 10 s on 4 vCPUs (AMD EPYC).", "Our DFT code, r²SCAN single point, 3 runs (14 atoms): from 12 s (135 k-points, light settings) to 30 s (40 k-points, spin-polarised) on 4 vCPUs (AMD EPYC), summing to 62 s.", "Our DFT code, r²SCAN single point, 10 runs: from 5 s (14 atoms, 160 k-points, light settings) to 22 s (28 atoms, 72 k-points, spin-polarised, light settings) on 16 vCPUs (AMD EPYC), summing to 2.1 min.", "Our DFT code, r²SCAN relaxation, 2 runs (14 atoms): 21 s (160 k-points, 7 steps) and 46 s (375 k-points, 8 steps) on 16 vCPUs (AMD EPYC).", "Our DFT code, r²SCAN single point with band energies (14 atoms, 200 k-points, bands at 241 k-points): 17 s on 16 vCPUs (AMD EPYC).", "Our DFT code, r²SCAN single point with density of states (14 atoms, 81 k-points, 648-point k-mesh for the density of states): 11 s on 16 vCPUs (AMD EPYC).", "Our DFT code, r²SCAN+SOC single point with density of states (14 atoms, 81 k-points, 648-point k-mesh for the density of states): 45 s on 16 vCPUs (AMD EPYC).", "Together these used 77 vCPU-minutes."]}}